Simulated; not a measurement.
{"formula": "UNiGa", "space_group": "P-62m", "property": "relaxed structure and formation energy", "method": {"name": "r²SCAN", "program": "dft", "known_error": "On compounds of Pa to Cm in our tests, with or without rVV10, it missed over 50 measured formation enthalpies by 0.07 to 0.08 eV per atom and 147 volumes by 2.2% on average."}, "notes": ["A learned potential took the relaxation's first steps, and DFT finished it. No distortion of lower symmetry was looked for, except any that an order of spins or orbitals brings, so the crystal may be unstable against one.", "The values with spin–orbit coupling rest on a further run, with no atom moved and the spins started along c. All the others leave it out. With Pa to Cm we haven't tested the coupling's effect on the formation energy against measurement, and it can differ much between functionals and between programs.", "The hull is built from a list of measured and predicted phases of these elements, in the same method. Most of those were relaxed by a learned potential and then loosely by DFT, which in a few left the potential's cell as it was.", "In our tests the cohesive energies of 22 transition metals missed by 0.4 eV per atom on average, and a compound carries its elements' errors in proportion.", "In our tests the cohesive energies of Th to Cm missed by up to 1 eV per atom.", "The states at the Fermi level are averaged over about 0.1 eV.", "A label such as Ni1 counts that element's sites, in the structure's order.", "A partly filled 5f shell has several states in r²SCAN, and a calculation can end in one that is up to 0.1 eV per atom above the lowest, with another gap and another ranking of the magnetic orders. In our tests, r²SCAN's volumes for metals with moments on uranium ran from 4% too small to 7% too large.", "The moments on uranium are the spins alone, without the orbital moment, which opposes the spin and is usually as large or larger. The real moments on uranium, and their order, may be quite different, and in many such metals they vanish.", "Uranium has no stable isotope, so this crystal is radioactive.", "DFT can miss strong correlation in the 5f bands of uranium, so the real states at the Fermi level may be quite different.", "r²SCAN can give a metal moments that are too large, or that the real one lacks, and can choose the wrong order."], "caution": "Some of these results are doubtful; see the notes after them.", "structure": {"cell": {"a": 6.742, "c": 3.962}, "sites": [["U", "3f", 0.4287, 0, 0], ["Ni", "1a", 0, 0, 0], ["Ni", "2d", "1/3", "2/3", 0.5], ["Ga", "3g", 0.7656, 0, 0.5]], "relaxed_in": "r²SCAN", "before_relaxation": {"source": "a measured one from the Crystallography Open Database", "space_group": "P-62m", "cell": {"a": 6.701, "c": 4.009}, "sites": [["U", "3f", 0.4225, 0, 0], ["Ni", "1a", 0, 0, 0], ["Ni", "2d", "1/3", "2/3", 0.5], ["Ga", "3g", 0.7596, 0, 0.5]]}}, "values": {"formation_energy_eV_per_atom": -0.405, "energy_above_hull_meV_per_atom": 0, "cohesive_energy_eV_per_atom": 4.72, "band_gap_eV": 0.0, "states_at_fermi_level_per_eV_per_atom": 0.51, "unenhanced_sommerfeld_coefficient_mJ_per_K2_per_mol_of_atoms": 1.2, "density_g_per_cm3": 11.7, "volume_Å3_per_atom": 17.33, "magnetic_order": "antiferromagnetic", "kind_of_order_is_decided_in_this_method": true, "net_moment_μB_per_formula_unit": 0.0, "formation_energy_with_spin_orbit_eV_per_atom": -0.425, "band_gap_with_spin_orbit_eV": 0.0, "states_at_fermi_level_with_spin_orbit_per_eV_per_atom": 0.76, "dimensions_of_bonding": 3, "is_polar": false, "nearest_neighbours_Å": {"Ni–Ga": 2.53, "U–Ni": 2.82}, "neighbours": {"U": "5 Ni (4 at 2.82 and 1 at 2.89 Å), 6 Ga (2 at 3.01 and 4 at 3.20 Å) and 4 U at 3.47 Å", "Ni1": "6 Ga at 2.53 Å and 3 U at 2.89 Å", "Ni2": "3 Ga at 2.64 Å and 6 U at 2.82 Å", "Ga": "4 Ni (2 at 2.53 and 2 at 2.64 Å), 2 Ga at 2.74 Å and 6 U (2 at 3.01 and 4 at 3.20 Å)"}, "shortest_distances_of_other_pairs_Å": {"Ni–Ni": 3.89}, "lowest_mixture_of_other_formulas": [{"formula": "U2NiGa6", "space_group": "Fm-3m", "share_of_atoms": 0.429, "formation_energy_eV_per_atom": -0.448, "structure_is_from": "our own calculations"}, {"formula": "UNi", "space_group": "Fd-3m", "share_of_atoms": 0.286, "formation_energy_eV_per_atom": -0.295, "structure_is_from": "Alexandria"}, {"formula": "U2Ni3Ga", "space_group": "P6_3/mmc", "share_of_atoms": 0.286, "formation_energy_eV_per_atom": -0.355, "structure_is_from": "OQMD"}], "energy_above_that_mixture_meV_per_atom": -27}, "measured": ["Measured at an unlisted temperature: a = 6.701 Å and c = 4.009 Å (Journal of Magnetism and Magnetic Materials 104, 21, 1992; COD 1527753). The relaxed volume is the same. In the measured cell, the relaxed fractional coordinates put every atom within 0.05 Å of its measured place.", "The measured magnetic order of its U atoms is antiferromagnetic, at low temperature (Sechovský et al., Journal of Magnetism and Magnetic Materials, 1995).", "The measured Néel temperature of its U atoms is 39.5 K (Sechovský et al., Journal of Magnetism and Magnetic Materials, 1995).", "The measured direction of the moments of its U atoms is along c (quoted by Fang et al., arXiv:2403.02295, 2024).", "A real order can be non-collinear, or repeat over a longer distance than any of the few arrangements that are calculated.", "Measured: Sommerfeld coefficient 16 mJ/(K²·mol of atoms) (ZrNiAl type, field-induced ferromagnetic state, above 1 T along c).", "Measured: Sommerfeld coefficient 14.7 mJ/(K²·mol of atoms) (single crystal, specific heat).", "Measured: band gap 0 eV (a metal, no gap).", "Measured: density 11.6 g/cm³ (300 K).", "Measured: saturation moment per atom 0.433 μB (single crystal, along c).", "Measured: volume 17.32 Å³/atom (diffraction)."], "notes_on_the_results": {"notes": ["The formation energy is relative to α-U, ferromagnetic fcc Ni and α-Ga.", "Learned potentials relaxed some other structures of this formula and put them higher, and DFT didn't calculate them. The nearest is in space group Pnma, and is estimated to lie about 85 meV per atom higher.", "The relaxed crystal is itself among the listed phases, one from the Materials Project, and the Materials Project or the COD lists a sample in its space group.", "In its magnetic order, a distortion strains the crystal by up to 0.4% and shifts atoms by up to 0.03 Å, which is averaged out in the structure that is given.", "Spin–orbit coupling's change in the states at the Fermi level is so large that it may come from a sharp peak in the density of states, and is then unreliable."]}, "run_times": {"relaxation_and_ground_state": ["r²SCAN single point, 5 runs (9 atoms): from 48 s (360 k-points, light settings) to 4.5 min (360 k-points, spin-polarised, light settings) on 4 vCPUs (AMD EPYC), summing to 13 min.", "r²SCAN single point, 11 runs (spin-polarised): from 42 s (18 atoms, 180 k-points, light settings) to 14 min (18 atoms, 512 k-points) on 16 vCPUs, summing to 33 min.", "r²SCAN relaxation, 2 runs (spin-polarised): 3.4 min (9 atoms, 324 k-points, 9 steps) and 5.8 min (18 atoms, 144 k-points, 8 steps) on 16 vCPUs (AMD EPYC).", "r²SCAN single point with band energies (18 atoms, 512 k-points, bands at 139 k-points, spin-polarised): 10 min on 16 vCPUs (AMD EPYC).", "r²SCAN single point with density of states (18 atoms, 75 k-points, 600-point k-mesh for the density of states, spin-polarised): 3.0 min on 16 vCPUs (AMD EPYC).", "r²SCAN+SOC single point with density of states (18 atoms, 75 k-points, 600-point k-mesh for the density of states): 29 min on 16 vCPUs (AMD EPYC).", "Together these used 23 vCPU-hours."]}}